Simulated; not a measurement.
{"formula": "Sr2CuO2Cl2", "space_group": "I4/mmm", "property": "relaxed structure and ground state", "method": {"name": "r²SCAN", "program": "dft", "in_general": "The crystal is relaxed with density functional theory in a plane-wave PAW code, using r²SCAN, a meta-GGA functional, with spin. DFT starts from a learned potential's guess (PET-MAD or PET-OMat) where that lies near the starting structure, and from the starting structure too where the guess goes far. A few collinear magnetic orders are tried wherever a moment survives, and the relaxation keeps the starting symmetry unless such an order lowers it. All this is at 0 K, for perfectly ordered crystals, without zero-point energy, spin–orbit coupling, a Hubbard U or long-range dispersion forces."}, "values": {"volume_Å3_per_atom": 17.68, "density_g_per_cm3": 4.58, "formation_energy_eV_per_atom": -2.382, "cohesive_energy_eV_per_atom": 4.63, "band_gap_eV": 0.58, "least_direct_gap_eV": 1.25, "magnetic_order": "antiferromagnetic", "net_spin_moment_μB_per_formula_unit": 0.0, "largest_atomic_spin_moment_μB": 0.5}, "structure": {"cell": {"a": 3.959, "c": 15.792}, "sites": [["Sr", "4e", 0, 0, 0.3933], ["Cu", "2a", 0, 0, 0], ["O", "4c", 0, 0.5, 0], ["Cl", "4e", 0, 0, 0.1822]], "relaxed_in": "r²SCAN", "starting_structure": "a measured one from the Crystallography Open Database", "before_relaxation": {"space_group": "I4/mmm", "cell": {"a": 3.975, "c": 15.618}, "sites": [["Sr", "4e", 0, 0, 0.3922], ["Cu", "2a", 0, 0, 0], ["O", "4c", 0, 0.5, 0], ["Cl", "4e", 0, 0, 0.1832]]}}, "measured": ["Measured at an unlisted temperature: a = 3.975 Å and c = 15.618 Å (Grande and Müller-Buschbaum, Zeitschrift für anorganische und allgemeine Chemie, 1975; COD 2002194). The relaxed volume is 0.3% larger. In the measured cell, the relaxed fractional coordinates put every atom within 0.02 Å of its measured place."], "notes_on_the_results": {"notes": ["Relaxed Sr₂CuO₂Cl₂: space group I4/mmm, 7 atoms in the primitive cell, 17.68 Å³ per atom, 4.58 g/cm³", "Neighbours: Sr has 4 O at 2.60 Å, 5 Cl (4 at 3.04 and 1 at 3.33 Å) and 4 Cu at 3.27 Å. Cu has 4 O at 1.98 Å and 2 Cl at 2.88 Å [CuO₄Cl₂ octahedron, uneven bonds]. O has 2 Cu at 1.98 Å (180° apart) and 4 Sr at 2.60 Å. Cl has 1 Cu at 2.88 Å and 5 Sr (4 at 3.04 and 1 at 3.33 Å). The shortest Sr–Sr distance is 3.37 Å and Cu–Cu 3.96 Å.", "Formation energy: −2.382 eV per atom, from fcc Sr (space group Fm-3m, ferromagnetic in r²SCAN, unlike the real metal; the moments lower it by about 8 meV per atom), fcc Cu (space group Fm-3m), O₂ molecules and Cl₂ molecules.", "Magnetism: antiferromagnetic, with no net moment. Spins are opposed in all of the Cu–Cu pairs at 3.96 Å and in none at 5.60 Å. The spins form alternating (110) layers, 2.8 Å apart. The pairs that O bridges at over 140° are Cu–O–Cu at 3.96 Å (180°), all opposed. The moments within atomic spheres, whose radii are about 0.4 of each atom's shortest bond and so grow with it, are Cu ±0.50 μB.", "This is the lowest state found from seven collinear starts. On the structure relaxed from parallel spins, rougher runs with fewer k-points give the states these energies in meV per Cu, by the share of Cu–Cu pairs that are opposed: this order (all at 3.95 Å), −73; parallel (0.1 μB on Cu), 0. With each relaxed and with the full k-points, this state lies 78 meV per Cu below the state without moments. In the list, the state at 0 is a metal.", "Band gap (r²SCAN): 0.58 eV, indirect. The least direct gap is 1.25 eV. That is in the zone of the magnetic cell, which is twice as large as the crystal's primitive cell and folds its bands."]}, "run_times": {"this_calculation": ["r²SCAN single point, 13 runs: from 4 s (7 atoms, 64 k-points, spin-polarised) to 25 s (7 atoms, 800 k-points, spin-polarised) on 4 vCPUs, summing to 2.9 min.", "r²SCAN single point, 2 runs (14 atoms, spin-polarised): 6 s (200 k-points) and 14 s (100 k-points, light settings) on 16 vCPUs (AMD EPYC).", "r²SCAN relaxation, 6 runs (spin-polarised): from 6 s (14 atoms, 72 k-points, 4 steps) to 10 s (7 atoms, 400 k-points, 4 steps) on 16 vCPUs, summing to 46 s.", "r²SCAN single point with band energies, 3 runs (14 atoms, 200 k-points, spin-polarised): from 13 s (bands at 65 k-points) to 26 s (bands at 106 k-points) on 16 vCPUs, summing to 52 s.", "Together these used 43 vCPU-minutes."]}}